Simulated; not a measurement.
{"formula": "AgAlSnS4", "space_group": "Imma", "property": "Seebeck coefficient against doping and temperature", "of": {"carriers": "holes"}, "method": {"name": "Boltzmann equation at a constant relaxation time, on r²SCAN's bands with spin–orbit coupling", "program": "The DFT code and BoltzTraP2 26.3.1", "known_error": "In our tests on 18 doped crystals with gaps under 1 eV in r²SCAN, it missed 76 measured coefficients by 24 μV/K in the median, and nine in ten by under 100."}, "notes": ["BoltzTraP2 interpolated the bands from 416 k-points that symmetry leaves distinct, and misses further points near the edges by about 5 meV.", "Each mass is that of one parabolic band with as many holes and the same conductivity or Seebeck coefficient. Those are of the holes alone, and count the undoped crystal's own among them.", "The values without an axis are for grains of all orientations side by side.", "While one sign of carrier conducts, the coefficient depends on how the relaxation time changes with energy, and not on its length. The second set of values has scattering in proportion to the density of states, which in doped crystals missed measurements by more, nearly always falling short, and sometimes had the wrong sign.", "Doping only moves the Fermi level in the static crystal's bands, which is crude at 10²¹ per cm³. Phonon drag and polarons are left out, and whether the crystal can be so doped or so heated isn't calculated.", "The remaining notes are on the crystal's structure and ground state.", "r²SCAN puts Cu's and Ag's filled d levels too high, so such a compound's gap is typically 0.6 to 1.1 eV too narrow, and can close."], "caution": "Some of these results are doubtful; see the notes after them.", "values": {"net_doping_per_cm3": [1e+18, 1e+19, 1e+20, 1e+21], "seebeck_coefficient_microvolt_per_K": {"300 K": [681, 482, 286, 102], "600 K": [749, 553, 355, 162], "900 K": [121, 575, 398, 204]}, "seebeck_coefficient_with_scattering_by_density_of_states_microvolt_per_K": {"300 K": [637, 439, 244, 70], "600 K": [554, 513, 317, 127], "900 K": [-482, -68, 350, 170]}, "seebeck_coefficient_by_axis_microvolt_per_K": {"a": {"300 K": [684, 486, 288, 100], "600 K": [748, 552, 354, 161], "900 K": [120, 574, 397, 202]}, "b": {"300 K": [681, 483, 288, 115], "600 K": [761, 565, 368, 177], "900 K": [101, 588, 413, 219]}, "c": {"300 K": [677, 479, 282, 96], "600 K": [741, 544, 346, 152], "900 K": [140, 566, 387, 192]}}, "conductivity_over_relaxation_time_1e18_per_ohm_m_s": {"300 K": [0.034, 0.34, 3.4, 28], "600 K": [0.026, 0.25, 2.5, 22], "900 K": [0.05, 0.2, 2.0, 18]}, "conductivity_over_relaxation_time_by_axis_1e18_per_ohm_m_s": {"a": {"300 K": [0.036, 0.36, 3.6, 31], "600 K": [0.027, 0.27, 2.7, 24], "900 K": [0.054, 0.22, 2.1, 19]}, "b": {"300 K": [0.025, 0.25, 2.5, 21], "600 K": [0.02, 0.2, 2.0, 18], "900 K": [0.044, 0.17, 1.7, 16]}, "c": {"300 K": [0.04, 0.4, 4.0, 32], "600 K": [0.029, 0.29, 2.8, 24], "900 K": [0.052, 0.22, 2.1, 19]}}, "undoped_seebeck_coefficient_microvolt_per_K": {"600 K": -362, "900 K": -250}, "undoped_seebeck_coefficient_with_scattering_by_density_of_states_microvolt_per_K": {"600 K": -680, "900 K": -434}, "undoped_seebeck_coefficient_by_axis_microvolt_per_K": {"a": {"600 K": -365, "900 K": -250}, "b": {"600 K": -399, "900 K": -267}, "c": {"600 K": -327, "900 K": -237}}, "undoped_conductivity_over_relaxation_time_1e18_per_ohm_m_s": {"600 K": 0.0022, "900 K": 0.063}, "undoped_conductivity_over_relaxation_time_by_axis_1e18_per_ohm_m_s": {"a": {"600 K": 0.0024, "900 K": 0.068}, "b": {"600 K": 0.0019, "900 K": 0.056}, "c": {"600 K": 0.0023, "900 K": 0.064}}, "undoped_carriers_of_each_sign_per_cm3": {"600 K": 1.8e+16, "900 K": 6.2e+17}, "fermi_level_below_the_valence_band_top_eV": {"300 K": [-0.15, -0.09, -0.02, 0.06], "600 K": [-0.35, -0.23, -0.11, 0.03], "900 K": [-0.55, -0.39, -0.21, -0.02]}, "conductivity_mass_in_electron_masses": {"300 K": [0.83, 0.83, 0.84, 1.0], "600 K": [1.1, 1.1, 1.1, 1.3], "900 K": [1.4, 1.4, 1.4, 1.6]}, "seebeck_mass_in_electron_masses": {"300 K": [4.3, 4.3, 4.2, 3.7], "600 K": [3.7, 3.7, 3.7, 3.4], "900 K": [3.4, 3.4, 3.4, 3.3]}, "highest_power_factor_over_relaxation_time_1e10_W_per_m_K2_s": {"300 K": 37, "600 K": 59, "900 K": 75}, "doping_at_that_power_factor_per_cm3": {"300 K": 4e+20, "600 K": 8e+20, "900 K": 1e+21}, "seebeck_coefficient_at_that_power_factor_microvolt_per_K": {"300 K": 172, "600 K": 181, "900 K": 204}, "gap_of_these_bands_eV": 0.88}, "structure": {"cell": {"a": 7.29, "b": 7.561, "c": 10.482}, "sites": [["Ag", "4e", 0, 0.25, 0.6427], ["Al", "4c", 0.25, 0.25, 0.25], ["Sn", "4a", 0, 0, 0], ["S", "8h", 0, 0.0339, 0.243], ["S", "8i", 0.24, 0.25, 0.015]], "relaxed_in": "r²SCAN", "starting_structure": "a calculated one from the Alexandria database"}, "ground_state": {"method": "r²SCAN", "program": "dft", "energy_above_hull_meV_per_atom": 17, "magnetic_order": "none"}, "notes_on_the_results": {"notes": ["The undoped crystal's own electrons and holes change the coefficient by 10 μV/K or more up to 10¹⁹ per cm³ at 900 K, and the second set's often at heavier doping and lower temperature too. Those values hang on the gap, and on giving electrons and holes the same relaxation time. r²SCAN usually makes a gap too narrow. HSE06 gives these bands a gap of 1.41 eV.", "The bands have a gap of 0.88 eV, against a gap of 0.88 eV without spin–orbit coupling.", "Within 0.3 eV of their top, the valence bands have maxima at a point near k = (0.22, 0.17, 0.35) (8 valleys). Here k is in the reciprocal axes of the conventional cell. Valleys with a barrier of under 15 meV between them count as one.", "The undoped values hang on the gap, and the coefficient above all on the assumption that electrons and holes have the same relaxation time. At 600 K they hold only for a perfect crystal, since a real one's defects can outnumber so few carriers. At 600 K the coefficient can be tens of μV/K off, since the sums count no state over 18 kT from the Fermi level. At 300 K the gap is too wide for the sums to give them.", "The highest power factor is sought among the dopings of 10¹⁷ to 10²¹ per cm³ that give the coefficient the carriers' own sign, and leave the Fermi level within 0.5 eV of the gap. At 900 K it is still rising at one of those limits."]}, "run_times": {"this_property": ["r²SCAN+SOC single point with band energies, 3 runs (14 atoms, 4×4×4 k-mesh): from 16 s (bands at 27 k-points) to 72 s (bands at 258 k-points) on 16 vCPUs (AMD EPYC), summing to 2.4 min.", "BoltzTraP2, band interpolation and Boltzmann transport (14 atoms, 12 bands, 416 irreducible k-points): 6 s on 4 vCPUs (AMD EPYC).", "BoltzTraP2, band interpolation and search for valleys (14 atoms, 12 bands, 416 irreducible k-points): 4 s on 4 vCPUs (AMD EPYC).", "Together these used 38 vCPU-minutes."]}}